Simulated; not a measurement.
{"formula": "CoSbS", "space_group": "Pbca", "property": "surface energy and band edges", "of": {"face": "(0 0 1)", "termination": "Sb, with Co at 0.75 Å beneath it as cut"}, "method": {"name": "r²SCAN on a slab, with HSE06 for the band edges that are marked so", "program": "dft", "known_error": "In our tests on ten faces, ionisation energies were on average 0.4 eV off in HSE06 and 0.8 in r²SCAN, and up to 1.1 and 1.7 too low (MgO), and seven faces' affinities 0.3 and 0.4 eV off on average, and up to 0.9 and 1.2; the surface energy is untested."}, "notes": ["The slab has no spin, so any moment that Co would take up at the face is left out.", "The band edges are the crystal's own, and leave out the face's states in the gap.", "The cut breaks 11.6 Co–Sb (2.55 Å) bonds per nm², for the two new faces together.", "The slab is bare and stoichiometric. A learned potential (PET-OMat) chose its cut and starting positions, from which r²SCAN relaxed it, with its middle held. A reconstruction may have been missed.", "The values leave out spin–orbit coupling."], "caution": "Some of these results are doubtful; see the notes after them.", "values": {"surface_energy_J_per_m2": 0.92, "ionisation_energy_eV": 5.24, "electron_affinity_eV": 4.59, "ionisation_energy_hse06_eV": 5.52, "electron_affinity_hse06_eV": 4.22, "gap_at_face_eV": 0.24, "filled_surface_states_above_valence_top_eV": 0.41, "tensile_surface_stress_averaged_over_directions_N_per_m": 0.4, "outer_atoms_move_out_from_slab_middle_A": {"Sb": -0.09}}, "structure": {"cell": {"a": 5.822, "b": 5.947, "c": 11.643}, "sites": [["Co", "8c", 0.0138, 0.166, 0.1155], ["Sb", "8c", 0.1195, 0.0499, 0.3201], ["S", "8c", 0.1319, 0.6883, 0.5652]], "relaxed_in": "r²SCAN", "starting_structure": "a measured one from the Crystallography Open Database", "slab": {"atoms": 48, "thickness_A": 23.3, "surface_cell": {"a": 5.82, "b": 5.95, "gamma": 90.0}}}, "ground_state": {"method": "r²SCAN", "program": "dft", "energy_above_hull_meV_per_atom": 0, "magnetic_order": "none"}, "notes_on_the_results": {"notes": ["The band edges in HSE06 rest on its gap for the crystal, of 1.31 eV. If this gap lies between the filled and the empty d levels of Co, HSE06 may overstate it, since in pyrite it sets such levels over 1 eV farther apart than GW does (Zhang and Jiang, 2021, Front. Chem. 9, 747972).", "Another cut of this face gives 0.79 J/m².", "The remaining notes are on the crystal's structure and ground state.", "Without spin–orbit coupling, a narrow gap in r²SCAN of a compound of Sb, Te, Hg or Tl can be too wide as well as too narrow."]}, "run_times": {"this_property": ["The learned potential PET-OMat, first guess at the structure, which DFT may not use (24 atoms): 12 s on 4 vCPUs (AMD EPYC).", "The learned potential PET-OMat, screening and relaxations of candidate slabs, 4 runs: from 66 s (at most 128 atoms, 1 face) to 3.5 min (at most 128 atoms, 14 faces) on 16 vCPUs, summing to 8.3 min.", "r²SCAN relaxation in a fixed cell, 2 runs (24 atoms, 16 k-points, cell with vacuum): 37 s (5 steps) and 82 s (6 steps) on 4 vCPUs (Intel Xeon).", "r²SCAN single point, 5 runs (24 atoms): from 17 s (90 k-points) to 60 s (25 k-points, cell with vacuum) on 4 vCPUs, summing to 2.5 min.", "r²SCAN relaxation in a fixed cell, 6 runs (cell with vacuum): from 25 s (48 atoms, 16 k-points, 4 steps) to 91 s (72 atoms, 8 k-points, 6 steps) on 16 vCPUs (AMD EPYC), summing to 5.4 min.", "r²SCAN single point, 7 runs (cell with vacuum): from 14 s (48 atoms, 6 k-points) to 60 s (72 atoms, 15 k-points) on 16 vCPUs, summing to 3.7 min.", "r²SCAN single point, 3 runs (cell with vacuum): from 16 s (24 atoms, 9 k-points) to 54 s (48 atoms, 6 k-points) on 4 vCPUs (AMD EPYC), summing to 87 s.", "r²SCAN single point with band energies, 4 runs (cell with vacuum): from 50 s (48 atoms, 25 k-points, bands at 28 k-points) to 2.7 min (72 atoms, 15 k-points, bands at 18 k-points) on 16 vCPUs (AMD EPYC), summing to 6.2 min.", "r²SCAN single point with band energies (24 atoms, 75 k-points, bands at 1 k-point): 21 s on 4 vCPUs (AMD EPYC).", "HSE06 single point with band energies (24 atoms, 75 k-points, bands at 4 k-points): 62 s on 32 vCPUs (AMD EPYC).", "HSE06 single point, 4 runs (cell with vacuum): from 34 s (24 atoms, 9 k-points) to 2.5 min (48 atoms, 6 k-points) on 16 vCPUs (AMD EPYC), summing to 5.7 min.", "Together these used 8.8 vCPU-hours.", "These runs were for 4 cuts of its faces together."]}}